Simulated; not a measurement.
{"formula": "Mg2PdGa2", "space_group": "C2/m", "property": "relaxed structure and formation energy", "method": {"name": "r²SCAN", "program": "dft", "known_error": "On alloys and other crystals with few anions or none in our tests, it missed measured formation enthalpies by 0.05 eV per atom and volumes by 1.5% on average. Its competing phases and elements may have used any of our builds. Put on one zero, their energies agreed within 0.13 meV per atom in nine of ten, but about one magnetic run in fifty ended in another state."}, "notes": ["A learned potential took the relaxation's first steps, and DFT finished it. No distortion of lower symmetry was looked for, except any that an order of spins or orbitals brings, so the crystal may be unstable against one.", "The hull is built from a list of measured and predicted phases of these elements, in the same method. Most of those were relaxed by a learned potential and then loosely by DFT, which in a few left the potential's cell as it was.", "In our tests the cohesive energies of 22 transition metals missed by 0.4 eV per atom on average, and a compound carries its elements' errors in proportion.", "The states at the Fermi level are averaged over about 0.1 eV.", "A label such as Mg1 counts that element's sites, in the structure's order.", "The formation energy is relative to hcp Mg, fcc Pd (ferromagnetic in r²SCAN, unlike the real metal; the moments lower that metal by about 10 meV per Pd atom) and α-Ga.", "Our list of phases has no other structure of this formula, so none was compared."], "values": {"formation_energy_eV_per_atom": -0.406, "energy_above_hull_meV_per_atom": 28, "cohesive_energy_eV_per_atom": 3.05, "band_gap_eV": 0.0, "states_at_fermi_level_per_eV_per_atom": 0.31, "unenhanced_sommerfeld_coefficient_mJ_per_K2_per_mol_of_atoms": 0.73, "density_g_per_cm3": 5.36, "volume_Å3_per_atom": 18.26, "magnetic_order": "none", "dimensions_of_bonding": 3, "is_polar": false, "nearest_neighbours_Å": {"Pd–Ga": 2.47, "Ga–Ga": 2.51, "Mg–Ga": 2.75, "Mg–Pd": 2.82}, "neighbours": {"Mg1": "3 Pd (1 at 2.82 and 2 at 2.92 Å), 7 Ga at 2.91 to 3.15 Å and 4 Mg (1 at 3.30, 1 at 3.47 and 2 at 3.56 Å) [1 more Pd at 3.40 Å]", "Mg2": "6 Ga at 2.75 to 2.99 Å, 2 Pd at 2.92 Å and 6 Mg at 3.30 to 3.66 Å", "Pd": "4 Ga (2 at 2.47, 1 at 2.51 and 1 at 2.59 Å) and 5 Mg (1 at 2.82 and 4 at 2.92 Å)", "Ga1": "3 Pd (2 at 2.47 and 1 at 2.59 Å), 1 Ga at 2.60 Å and 6 Mg at 2.98 to 3.15 Å", "Ga2": "1 Ga at 2.51 Å, 1 Pd at 2.51 Å and 7 Mg at 2.75 to 2.97 Å"}, "shortest_distances_of_other_pairs_Å": {"Pd–Pd": 3.75}, "lowest_mixture_of_other_formulas": [{"formula": "Mg2PdGa3", "space_group": "P6_3/mmc", "share_of_atoms": 0.6, "formation_energy_eV_per_atom": -0.386, "structure_is_from": "Alexandria"}, {"formula": "Mg2PdGa", "space_group": "P6_3/mmc", "share_of_atoms": 0.4, "formation_energy_eV_per_atom": -0.504, "structure_is_from": "OQMD"}], "energy_above_that_mixture_meV_per_atom": 28}, "structure": {"cell": {"a": 9.757, "b": 4.139, "c": 9.953, "beta": 114.69}, "sites": [["Mg", "4i", -0.0003, 0, 0.3256], ["Mg", "4i", 0.1857, 0, 0.1142], ["Pd", "4i", 0.2868, 0, 0.6689], ["Ga", "4i", 0.3533, 0, 0.4431], ["Ga", "4i", 0.465, 0, 0.1077]], "relaxed_in": "r²SCAN", "before_relaxation": {"source": "a calculated one from the Alexandria database", "space_group": "C2/m", "cell": {"a": 9.868, "b": 4.238, "c": 9.734, "beta": 113.71}, "sites": [["Mg", "4i", 0.0076, 0, 0.3313], ["Mg", "4i", 0.1817, 0, 0.108], ["Pd", "4i", 0.2827, 0, 0.6699], ["Ga", "4i", 0.3555, 0, 0.439], ["Ga", "4i", 0.4634, 0, 0.1126]]}}, "notes_on_the_results": {"notes": ["The relaxed crystal is itself among the listed phases, one from Alexandria.", "No moments survive from a start with parallel spins."]}, "run_times": {"relaxation_and_ground_state": ["The learned potential PET-MAD, first guess at the structure, which DFT may not use (10 atoms): 15 s on 4 vCPUs (AMD EPYC).", "r²SCAN single point, 2 runs (10 atoms): 12 s (200 k-points, light settings) and 16 s (64 k-points, spin-polarised) on 4 vCPUs (AMD EPYC).", "r²SCAN single point, 2 runs (10 atoms): 7 s (200 k-points, spin-polarised, light settings) and 12 s (540 k-points) on 16 vCPUs (AMD EPYC).", "r²SCAN relaxation, 2 runs (10 atoms): 11 s (240 k-points, 6 steps) and 21 s (540 k-points, 5 steps) on 16 vCPUs (AMD EPYC).", "r²SCAN single point with band energies (10 atoms, 240 k-points, bands at 346 k-points): 15 s on 16 vCPUs (AMD EPYC).", "Together these used 20 vCPU-minutes."]}}